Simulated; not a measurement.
{"material": "V3Ir", "space_group": "Pm-3n (223)", "method": "Plane-wave PAW DFT in our DFT code, on a perfect, fully ordered crystal, which may really be disordered, or stable only at another pressure or temperature. The main method, r²SCAN, relaxed it at 0 K within its space group, and searched its primitive cell for a lower electronic or magnetic state. Its Fermi surface is in r²SCAN, PBEsol, LAK (the meta-GGA of Lebeda, Aschebrock and Kümmel), HSE06 and r²SCAN with spin–orbit coupling, all from that structure and any moments, with no further search. Spin–orbit coupling is left out unless it's named. The interpolated bands were cut into sheets at a row of energies, for a thermal mean at 295 K, and Chambers's formula was summed over the electrons' semiclassical orbits on them, without magnetic breakdown. Except in any section on phonons, the scattering isn't calculated. Every state is assumed to have either the same mean free path λ or the same relaxation time, whose size then cancels from the weak-field Hall coefficient. In PBEsol and HSE06 the sheets are the program's coarser ones, since the run with the usual ones failed. The Hall tensors for assumed scattering in PBEsol and HSE06, at 295 K, and any bands' parts of them, come instead from further runs, in which our own code summed the weak-field limit of Chambers's formula over the sheets' triangles, with no orbits. Those sheets were cut at the usual accuracy.", "definitions": "The Hall tensor R is that of E = (R B) × J, and is negative for electrons. Its mean is a third of its trace. The Hall density is 1/|eR|, from that mean, and counts the carriers only for a single round pocket. ρλ is the resistivity times an equal path, and its mean is that of the mean conductivity. The Hall mobility is the size of the mean R over the mean resistivity, so in an anisotropic metal it mixes directions. It's left out where the anisotropy is extreme, or puts it above the mobility for every choice of axes. The ballistic conductance is per area of the named plane. x lies along a, y in the plane of a and b, and z at right angles to both.", "tests": "Our tests, as shares of a Hall tensor's largest component (or of 0.5e-10 m³/C, if that is more), for assumed scattering: in the main method, finer meshes and sheets moved about 4,000 metals' tensors at 0 K by a median 0.3%, about one in 100 by over 10%, and the worst by 56%. Our own sum over the triangles stands in for the orbits where the usual sheets failed, where ρλ differs over tenfold between directions, or where the tensors at 0 and 295 K lie very far apart. In PBEsol, VASP with BoltzTraP2 repeated 131 cells of up to 8 atoms within a median 2.5% for equal paths and 5% for equal times, though a tenth were over about 20% off, and the worst 73%. The finer settings moved the mean transverse magnetoresistance at 100 T nm by a median 0.3% of itself and up to 20%, where it's over 0.001%. HSE06's k-mesh is twice as coarse as the others', and neither it nor the phonons' meshes were tested.", "lab_check": "Our Hall coefficients missed their lab check, which was fixed beforehand for equal paths. In 15 nonmagnetic compounds at room temperature, two of them silicides and none an aluminide, the main method's differed from the measured ones by a median 59%, with one sign wrong, and 5 of 14 elements' signs were wrong too. For equal times the compounds' differed by 57%, with no sign wrong. With the phonons' own scattering they differed by 39%, with no sign wrong, in the 14 that gave a value. Most of the measurements are of films or were read off figures, and three doubtful ones were left out. Other studies of three of our worst misses, which we looked for only afterwards, differ from those used by up to tenfold and lie nearer to ours, so these figures may overstate our errors up to twofold.", "series": ["Crystals in Pm-3n with 2 Ir and 6 X in the primitive cell: Hall coefficients", "Crystals in Pm-3n with 6 V and 2 X in the primitive cell: Hall coefficients"], "doubts": ["Some of these results are doubtful; see the notes after them."], "with_the_phonons'_scattering": {"method": "The linearised Boltzmann equation was solved at 295 K, at each functional's own 0 K lattice and without spin–orbit coupling, with harmonic phonons and their couplings from density-functional perturbation theory. It leaves out thermal expansion, anharmonicity, defects and all other scattering. The mean free path is ρλ over the resistivity, averaged over three axes.", "by_method": {"r²SCAN": {"Hall_coefficient_1e-10_m3_C": 0.617, "resistivity_uohm_cm": 16.0, "mean_free_path_nm": 8.64, "Hall_mobility_cm2_V_s": 3.9, "cell_lengths_A": [4.756, 4.756, 4.756]}}, "the_resistivity's_lab_check": "This method missed its lab check. At room temperature the main method differed from the measured phonon-limited resistivities of 10 compounds by a factor of 1.6 on average (7 too low). Studies of one compound can differ by 70%. It differed from 16 less certain values, most of which include defects' resistance, by a factor of 1.9 on average (15 too low)."}, "Hall_coefficient_at_295_K_for_assumed_scattering_1e-10_m3_C": {"r²SCAN": {"equal_mean_free_paths": -0.657, "equal_relaxation_times": -0.048}, "PBEsol": {"equal_mean_free_paths": -1.28, "equal_relaxation_times": -0.193}, "LAK": {"equal_mean_free_paths": -0.738, "equal_relaxation_times": -0.196}, "HSE06": {"equal_mean_free_paths": -0.893, "equal_relaxation_times": 0.087}, "r²SCAN with spin–orbit coupling": {"equal_mean_free_paths": -0.457, "equal_relaxation_times": 0.384}}, "its_mean_for_equal_paths": {"sign": "All 5 methods with a value have it negative, though they share that assumption.", "range_across_methods_1e-10_m3_C": 0.823, "as_percent_of_their_mean_size": 100.0, "equal_times_give_the_opposite_sign_in": ["HSE06", "r²SCAN with spin–orbit coupling"]}, "by_band_in_r²SCAN_for_equal_paths": {"about": "The bands near the Fermi level, upwards in energy, but for those with next to no part. Two that a screw axis sticks together on a face of the zone count as one.", "bands": [{"percent_of_the_conductivity": 0.0, "part_of_the_mean_Hall_coefficient_1e-10_m3_C": 0.014}, {"percent_of_the_conductivity": 0.1, "part_of_the_mean_Hall_coefficient_1e-10_m3_C": 0.032}, {"percent_of_the_conductivity": 54.7, "part_of_the_mean_Hall_coefficient_1e-10_m3_C": 2.96}, {"percent_of_the_conductivity": 29.7, "part_of_the_mean_Hall_coefficient_1e-10_m3_C": -1.44}, {"percent_of_the_conductivity": 15.5, "part_of_the_mean_Hall_coefficient_1e-10_m3_C": -2.22}]}, "magnetoresistance": {"about": "The rise of the resistivity in a field, in % and to no finer than 0.001, for equal paths. It depends only on the field times the path. A mean is over fields and currents along x, y and z. These values have no lab check.", "transverse_mean": {"r²SCAN": {"100 T nm": 1.4, "1000 T nm": 42.0}, "PBEsol": {"100 T nm": 1.4, "1000 T nm": 44.0}, "LAK": {"100 T nm": 1.5, "1000 T nm": 44.0}, "HSE06": {"100 T nm": 2.2, "1000 T nm": 57.0}, "r²SCAN with spin–orbit coupling": {"100 T nm": 1.1, "1000 T nm": 42.0}}, "longitudinal_mean": {"r²SCAN": {"100 T nm": 0.2, "1000 T nm": 3.6}, "PBEsol": {"100 T nm": 0.37, "1000 T nm": 5.4}, "LAK": {"100 T nm": 0.17, "1000 T nm": 3.3}, "HSE06": {"100 T nm": 0.15, "1000 T nm": 2.8}, "r²SCAN with spin–orbit coupling": {"100 T nm": 0.15, "1000 T nm": 3.3}}}, "Fermi_surface": {"r²SCAN": {"rho_lambda_1e-16_ohm_m2": 13.8, "mean_speed_1e5_m_s": 4.46, "ballistic_conductance_1e15_S_m2": {"(001)": 0.537, "(110)": 0.533, "(111)": 0.55}}, "PBEsol": {"rho_lambda_1e-16_ohm_m2": 12.5, "mean_speed_1e5_m_s": 3.72, "ballistic_conductance_1e15_S_m2": {"(001)": 0.598, "(110)": 0.591, "(111)": 0.609}}, "LAK": {"rho_lambda_1e-16_ohm_m2": 14.4, "mean_speed_1e5_m_s": 4.66, "ballistic_conductance_1e15_S_m2": {"(001)": 0.516, "(110)": 0.514, "(111)": 0.53}}, "HSE06": {"rho_lambda_1e-16_ohm_m2": 15.8, "mean_speed_1e5_m_s": 5.95, "ballistic_conductance_1e15_S_m2": {"(001)": 0.459, "(110)": 0.471, "(111)": 0.485}}, "r²SCAN with spin–orbit coupling": {"rho_lambda_1e-16_ohm_m2": 14.4, "mean_speed_1e5_m_s": 4.27, "ballistic_conductance_1e15_S_m2": {"(001)": 0.516, "(110)": 0.513, "(111)": 0.53}}}, "at_0_K": {"Hall_coefficient_1e-10_m3_C": {"r²SCAN": {"equal_mean_free_paths": -0.541, "equal_relaxation_times": 0.008}}, "largest_change_of_a_component_with_finer_meshes_and_sheets_in_r²SCAN": {"equal_mean_free_paths": {"1e-10_m3_C": 0.001, "percent_of_the_largest_component": 0.2}, "equal_relaxation_times": {"1e-10_m3_C": 0.005, "percent_of_the_largest_component": 61.0}}}, "copper_calculated_likewise": {"Hall_coefficient_at_295_K_1e-10_m3_C": {"with_the_phonons'_scattering": {"r²SCAN": -0.399, "PBEsol": -0.389, "RPBE": -0.477}, "equal_mean_free_paths": {"r²SCAN": -0.357, "PBEsol": -0.358, "LAK": -0.35, "HSE06": -0.375}, "equal_relaxation_times": {"r²SCAN": -0.452, "PBEsol": -0.453, "LAK": -0.444, "HSE06": -0.472}}, "transverse_magnetoresistance_at_100_T_nm_percent": {"r²SCAN": 0.027, "PBEsol": 0.027, "LAK": 0.027, "HSE06": 0.028}}, "structure_in_r²SCAN": {"conventional_cell": {"lengths_A": [4.756, 4.756, 4.756], "angles_deg": [90.0, 90.0, 90.0]}, "primitive_vectors_A": [[4.756, 0.0, 0.0], [0.0, 4.756, 0.0], [0.0, 0.0, 4.756]], "fractional_sites": [["V", 0.25, 0.0, 0.5], ["V", 0.75, 0.0, 0.5], ["V", 0.5, 0.25, 0.0], ["V", 0.5, 0.75, 0.0], ["V", 0.0, 0.5, 0.25], ["V", 0.0, 0.5, 0.75], ["Ir", 0.0, 0.0, 0.0], ["Ir", 0.5, 0.5, 0.5]]}, "notes_on_the_results": {"doubts": ["In HSE06 the program warned of a possible lower state, with a gap or unpaired spins, though true metals can get that warning too. None was searched for.", "The mean Hall coefficient's sign depends on the scattering: r²SCAN's for equal paths is the opposite of that for the phonons' own scattering in r²SCAN, and so may be wrong.", "In r²SCAN its bands' parts of the mean Hall coefficient for equal paths nearly cancel, so unequal scattering could change even its sign."]}, "run_times": ["r²SCAN relaxation of the crystal, with a search for lower electronic states, in our DFT code (8 atoms): 69 s on 32 vCPUs (AMD EPYC 9755).", "r²SCAN Fermi sheets at 295 K, with their orbits in a magnetic field, in our DFT code (8 atoms): 207 s on 16 vCPUs (AMD EPYC).", "r²SCAN Fermi sheets at 0 K, with their orbits in a magnetic field, in our DFT code, 2 runs (8 atoms): 19 to 21 s each on 16 vCPUs (AMD EPYC, AMD EPYC 9755).", "PBEsol Fermi sheets at 295 K, with their orbits in a magnetic field, in our DFT code, in which at least one calculation stopped for want of memory: 75 s on 16 vCPUs (Intel Xeon).", "PBEsol Fermi sheets at 295 K, with their orbits in a magnetic field, in our DFT code (8 atoms): 32 s on 16 vCPUs (AMD EPYC).", "LAK Fermi sheets at 295 K, with their orbits in a magnetic field, in our DFT code (8 atoms): 123 s on 16 vCPUs (Intel Xeon).", "HSE06 Fermi sheets at 295 K, with their orbits in a magnetic field, in our DFT code, in which at least one calculation stopped for want of memory: 41 s on 16 vCPUs (AMD EPYC).", "HSE06 Fermi sheets at 295 K, with their orbits in a magnetic field, in our DFT code (8 atoms): 35 s on 16 vCPUs (AMD EPYC).", "r²SCAN with spin–orbit coupling Fermi sheets at 295 K, with their orbits in a magnetic field, in our DFT code (8 atoms): 96 s on 16 vCPUs (AMD EPYC).", "r²SCAN phonons and their Hall coefficient, in our DFT code (8 atoms): 1,538 s on 32 vCPUs (AMD EPYC 9755).", "PBEsol Fermi sheets at 295 K, for the sum over their triangles, in our DFT code, 2 runs (8 atoms): 25 to 152 s each on 16 vCPUs (AMD EPYC).", "HSE06 Fermi sheets at 295 K, for the sum over their triangles, in our DFT code, 2 runs (8 atoms): 31 to 326 s each on 16 vCPUs (AMD EPYC, Intel Xeon)."]}